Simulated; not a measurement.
{"formula": "MgAl2O4", "space_group": "Pnma", "property": "Bader charges", "method": {"name": "r²SCAN, with Bader's analysis of the density", "program": "our DFT code", "known_error": "In our tests on over 100 crystals, our DFT code's and VASP's mean charges of an element differed by 0.01 e in the median, and by about 0.3 e at most, in perchlorates, where our DFT code's match a calculation with all the electrons."}, "notes": ["A Bader charge is not an oxidation state: in a salt it's usually smaller, and in an alloy it also counts how the atoms share the space.", "Our own script averages the atoms' charges, and gives any maximum of the density on a bond between two like atoms of a non-metal or metalloid to those atoms.", "The remaining notes are on the crystal's structure and ground state.", "A crystal with this formula and space group has been made, but this one began from another, predicted structure, and needn't have the same arrangement of atoms.", "The gap in r²SCAN is typically 20 to 30% too narrow, by our tests."], "structure": {"cell": {"a": 9.198, "b": 3.009, "c": 9.711}, "sites": [["Mg", "4c", 0.16, 0.25, 0.2309], ["Al", "4c", 0.1083, 0.25, 0.5731], ["Al", "4c", 0.1121, 0.25, 0.9159], ["O", "4c", 0.0239, 0.25, 0.3931], ["O", "4c", 0.2034, 0.25, 0.7503], ["O", "4c", 0.2624, 0.25, 0.0288], ["O", "4c", 0.4897, 0.25, 0.3974]], "relaxed_in": "r²SCAN", "starting_structure": "a calculated one from the Open Quantum Materials Database"}, "values": {"mean_charges_e": {"Mg": 1.74, "Al": 2.58, "O": -1.72}, "mean_basin_volumes_Å3": {"Mg": 4.8, "Al": 3.3, "O": 13.9}}, "ground_state": {"method": "r²SCAN", "program": "our DFT code", "energy_above_hull_meV_per_atom": 83, "magnetic_order": "none"}, "notes_on_the_results": {"notes": ["The remaining notes are on the crystal's structure and ground state.", "The crystal lies 83 meV per atom above another structure of this formula, a measured one (COD 9005807) in space group Fd-3m."]}, "run_times": {"this_property": ["Our DFT code, r²SCAN single point with Bader charges (28 atoms, 144 k-points): 16 s on 16 vCPUs (Intel Xeon)."]}}